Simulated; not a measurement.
{"formula": "MoBr3", "space_group": "P6_3/mcm", "property": "infrared spectrum", "method": {"name": "r²SCAN+U+rVV10 (U = 2.7 eV on Mo), from the harmonic vibrations at Γ and the Born charges, with those charges from Berry phases, and with the electronic permittivity in HSE06", "program": "dft", "known_error": "In our tests of r²SCAN on 200 measured infrared and Raman lines of 41 crystals, half of the frequencies were within 1.6% and nine in ten within 7%, soft ones worst, but no intensity was compared with a measurement; none of those tests was on a magnet."}, "notes": ["In our tests HSE06's electronic permittivity was 5% below the measured one in MnO, and 7 to 25% below PBEsol+U's in four oxides.", "Only a few kinds of bond are examined in naming a mode's motion, so it may also stretch others.", "The lines are at their harmonic, transverse frequencies. Stability away from Γ wasn't calculated. Intensities are areas, averaged over directions and for a mole of the formula as it's written. A relative one has the largest as 100, and is null where symmetry forbids the line. Brackets give the direction of the field that is absorbed. Only the main shares of the kinetic energy are given.", "The remaining notes are on the crystal's structure and ground state.", "A real form can lie above another if it is made at high pressure or temperature. DFT can also misrank two forms, as r²SCAN puts rutile above anatase, and hcp Co above bcc.", "r²SCAN+U+rVV10 can choose the wrong magnetic order, or give one to a crystal that really has none."], "caution": "The crystal's structure or ground state is in some doubt; see the notes after the results.", "structure": {"cell": {"a": 6.557, "c": 6.422}, "sites": [["Mo", "2b", 0, 0, 0], ["Br", "6g", 0.3158, 0, 0.25]], "relaxed_in": "r²SCAN+U+rVV10 (U = 2.7 eV on Mo)", "starting_structure": "a calculated one from the Materials Project"}, "values": {"infrared_active_lines": 3, "strongest_line_cm-1": 208, "its_intensity_km_per_mol": 203, "total_intensity_km_per_mol": 309, "highest_polar_longitudinal_frequency_cm-1": 263, "lines": [{"frequency_cm-1": 51, "symmetry": "A2g", "relative_intensity": null, "raman_active": false, "kinetic_energy": "Br 100%"}, {"frequency_cm-1": 78, "symmetry": "E2g", "relative_intensity": null, "raman_active": true, "kinetic_energy": "Br 100%"}, {"frequency_cm-1": 82, "symmetry": "B2u", "relative_intensity": null, "raman_active": false, "kinetic_energy": "Br 100%"}, {"frequency_cm-1": 86, "symmetry": "E2u", "relative_intensity": null, "raman_active": false, "kinetic_energy": "Br 72%, Mo 28%"}, {"frequency_cm-1": 103, "symmetry": "E1u (⊥ c)", "relative_intensity": 0, "raman_active": false, "kinetic_energy": "Br 87%"}, {"frequency_cm-1": 120, "symmetry": "B1u", "relative_intensity": null, "raman_active": false, "kinetic_energy": "Br 66%, Mo 34%"}, {"frequency_cm-1": 134, "symmetry": "E1g", "relative_intensity": null, "raman_active": true, "kinetic_energy": "Br 100%"}, {"frequency_cm-1": 159, "symmetry": "B2g", "relative_intensity": null, "raman_active": false, "kinetic_energy": "Br 100%"}, {"frequency_cm-1": 179, "symmetry": "E2g", "relative_intensity": null, "raman_active": true, "kinetic_energy": "Br 100%"}, {"frequency_cm-1": 189, "symmetry": "E2u", "relative_intensity": null, "raman_active": false, "kinetic_energy": "Mo 72%, Br 28%", "motion": "stretches Mo–Br"}, {"frequency_cm-1": 198, "symmetry": "A1g", "relative_intensity": null, "raman_active": true, "kinetic_energy": "Br 100%"}, {"frequency_cm-1": 208, "symmetry": "A2u (∥ c)", "relative_intensity": 100, "raman_active": false, "kinetic_energy": "Mo 71%, Br 29%", "motion": "stretches Mo–Br"}, {"frequency_cm-1": 251, "symmetry": "E1u (⊥ c)", "relative_intensity": 52, "raman_active": false, "kinetic_energy": "Mo 59%, Br 41%", "motion": "stretches Mo–Br"}, {"frequency_cm-1": 259, "symmetry": "B1u", "relative_intensity": null, "raman_active": false, "kinetic_energy": "Mo 66%, Br 34%", "motion": "stretches Mo–Br"}]}, "ground_state": {"method": "r²SCAN+U+rVV10", "program": "dft", "energy_above_hull_meV_per_atom": 31, "magnetic_order": "antiferromagnetic"}, "notes_on_the_results": {"notes": ["By symmetry, the optical modes are A1g + E1g + 2E2g, seen in Raman spectra alone; A2u + 2E1u, seen in infrared spectra alone; and A2g + 2B1u + B2g + B2u + 2E2u, seen in neither.", "The Born charges, as means over directions and each element's atoms, are 2.45 for Mo and −0.82 for Br. A line's dipole needn't follow from the mean Born charges, since their principal values run from 1.79 to 3.78 for Mo and from −1.26 to −0.15 for Br.", "The remaining notes are on the crystal's structure and ground state.", "The crystal's relaxation moved far from the starting structure.", "The crystal lies 31 meV per atom above another structure of this formula, one built by analogy with a form of CrBr₃, in space group R-3.", "A U works against bonds between atoms of Mo or W, and favours moments in their place. In this crystal, atoms of Mo or W have moments, and their polyhedra share edges or faces. Not all such neighbours really bond. But if these do, their moments, their couplings and the gap may be false, and a form with shorter bonds may be more stable.", "The gap in r²SCAN+U+rVV10 may be too narrow, but a U on Mo or W can also open a gap in a crystal that is really a metal."]}, "run_times": {"this_property": ["r²SCAN+U+rVV10 finite-difference Γ-point phonons with their ground state (8 atoms, 4×4×4 k-mesh, spin-polarised): 54 s on 16 vCPUs (Intel Xeon).", "r²SCAN+U+rVV10 single point with Berry-phase polarisation, 4 runs (8 atoms, 4×4×4 k-mesh, spin-polarised): 16 to 32 s each on 4 vCPUs (Intel Xeon), summing to 1.8 min.", "r²SCAN+U+rVV10 single point with Berry-phase polarisation (8 atoms, 4×4×4 k-mesh, spin-polarised): 15 s on 16 vCPUs (Intel Xeon).", "HSE06 single point (8 atoms, 3×3×3 k-mesh, spin-polarised): 12 s on 16 vCPUs (Intel Xeon).", "HSE06 DFPT permittivity and Born charges with their ground state (8 atoms, 3×3×3 k-mesh, further k-points of its own for the field's response, spin-polarised): 3.4 min on 32 vCPUs (Intel Xeon).", "Together these used 2.3 vCPU-hours."]}}